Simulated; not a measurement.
{"formula": "Mn2GaCr3O8", "space_group": "R-3m", "property": "effective masses", "method": {"name": "r²SCAN+U without spin–orbit coupling or phonons, as the bare bands' conductivity masses, averaged over each edge's carriers at 300 K", "program": "The DFT code and BoltzTraP2 26.3.1", "known_error": "We have no test on magnets, whose masses depend strongly on the functional and the U."}, "notes": ["A carrier's mass is the harmonic mean over directions.", "The distance to the next band is the least at one k-point, among the states within 0.1 eV of the edge.", "A density-of-states mass is that of one band with both spins which would hold as many carriers.", "The moments are held in their order, which a real crystal may have lost at 300 K. Another order, even of nearly the same energy, can halve or double a heavy mass.", "These masses can depend strongly on the U, and with the same U two codes differed by a quarter in one of our tests. Real carriers in such a crystal may hop as small polarons, which are left out.", "Coordinates of k are in the reciprocal axes of the conventional cell.", "The remaining notes are on the crystal's structure and ground state.", "In our tests on oxides, the gap in r²SCAN with a U missed measured ones by 0.5 eV on average, and was about as often too wide as too narrow.", "r²SCAN+U can choose the wrong magnetic order, or give one to a crystal that really has none."], "caution": "The crystal's structure or ground state is in some doubt; see the notes after the results.", "values": {"electron_mass_mₑ": 1.0, "electron_masses_by_direction_mₑ": {"in the ab plane": 0.98, "along c": 1.1}, "electron_density_of_states_mass_mₑ": 1.3, "effective_density_of_conduction_states_at_300_K_per_cm3": 3.8e+19, "conduction_bottom_at": "zone-boundary point k = (0, 0.5, 1)", "distance_to_the_next_conduction_band_of_its_spin_eV": 0.17, "distance_to_the_conduction_bottom_of_the_other_spin_eV": 0.2, "hole_mass_mₑ": 1.5, "hole_masses_by_direction_mₑ": {"in the ab plane": 2.5, "along c": 0.88}, "hole_density_of_states_mass_mₑ": 1.8, "effective_density_of_valence_states_at_300_K_per_cm3": 6.1e+19, "valence_top_at": "Γ", "distance_to_the_next_valence_band_of_its_spin_eV": 0.0, "distance_to_the_valence_top_of_the_other_spin_eV": 0.2}, "structure": {"cell": {"a": 5.988, "c": 14.586}, "sites": [["Mn", "6c", 0, 0, 0.3755], ["Ga", "3a", 0, 0, 0], ["Cr", "9d", 0.5, 0, 0.5], ["O", "6c", 0, 0, 0.2358], ["O", "18h", 0.1475, 0.8525, 0.0877]], "relaxed_in": "r²SCAN+U (U = 1.7 eV on Mn and 1 eV on Cr)", "starting_structure": "a guess, made by putting other elements into another crystal's structure, and relaxing or resizing it with learned potentials"}, "ground_state": {"method": "r²SCAN+U", "program": "dft", "energy_above_hull_meV_per_atom": 1, "magnetic_order": "ferrimagnetic"}, "notes_on_the_results": {"notes": ["The remaining notes are on the crystal's structure and ground state.", "In rougher runs, whose k-points may differ, another magnetic order has nearly the lowest one's energy, and a gap in r²SCAN+U that is about 0.3 eV wider."]}, "run_times": {"this_property": ["r²SCAN+U single point with band energies, 6 runs (14 atoms, 400 k-points, spin-polarised): from 13 s (bands at 44 k-points) to 36 s (bands at 320 k-points) on 16 vCPUs (AMD EPYC), summing to 2.4 min.", "BoltzTraP2, band interpolation and Boltzmann transport (14 atoms, 11 bands, 581 irreducible k-points): 29 s on 4 vCPUs (AMD EPYC).", "Together these used 40 vCPU-minutes."]}}